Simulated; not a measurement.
{"formula": "ZrO2", "space_group": "Pbca", "property": "effective masses", "method": {"name": "r²SCAN without spin–orbit coupling or phonons, as the bare bands' conductivity masses, averaged over each edge's carriers at 300 K", "program": "The DFT code and BoltzTraP2 26.3.1", "known_error": "In our tests against HSE06 with spin–orbit coupling, r²SCAN's mean masses were 8% off for the electrons of 12 semiconductors and 13% off for the holes of nine, which were mostly too light."}, "notes": ["A carrier's mass is the harmonic mean over directions.", "The distance to the next band is the least at one k-point, among the states within 0.1 eV of the edge.", "The remaining notes are on the crystal's structure and ground state.", "A crystal with this formula and space group has been made, but this one began from another, predicted structure, and needn't have the same arrangement of atoms.", "The gap in r²SCAN is typically 20 to 30% too narrow, by our tests."], "structure": {"cell": {"a": 5.206, "b": 5.327, "c": 10.224}, "sites": [["Zr", "8c", 0.0413, 0.1583, 0.1381], ["O", "8c", 0.1721, 0.6636, 0.5322], ["O", "8c", 0.2481, 0.5877, 0.7751]], "relaxed_in": "r²SCAN", "starting_structure": "a calculated one from the Alexandria database"}, "values": {"electron_mass_mₑ": 2.0, "electron_masses_by_direction_mₑ": {"along c": 1.3, "along a": 1.9, "along b": 5.3}, "electron_density_of_states_mass_mₑ": 2.1, "effective_density_of_conduction_states_at_300_K_per_cm3": 7.9e+19, "conduction_bottom_at": "Γ", "distance_to_the_next_conduction_band_eV": 0.31, "hole_mass_mₑ": 2.8, "hole_masses_by_direction_mₑ": {"along a": 1.7, "along b": 2.5, "along c": 15}, "hole_density_of_states_mass_mₑ": 4.0, "effective_density_of_valence_states_at_300_K_per_cm3": 2e+20, "valence_top_at": "Γ", "distance_to_the_next_valence_band_eV": 0.0}, "ground_state": {"method": "r²SCAN", "program": "dft", "energy_above_hull_meV_per_atom": 9, "magnetic_order": "none"}, "notes_on_the_results": {"notes": ["The remaining notes are on the crystal's structure and ground state.", "The crystal lies 9 meV per atom above another structure of this formula, a measured one (COD 2300296) in space group P2_1/c."]}, "run_times": {"this_property": ["r²SCAN single point with band energies, 6 runs (24 atoms, 36 k-points): from 7 s (bands at 42 k-points) to 27 s (bands at 320 k-points) on 16 vCPUs (AMD EPYC), summing to 1.8 min.", "BoltzTraP2, band interpolation and Boltzmann transport (24 atoms, 8 bands, 527 irreducible k-points): 18 s on 4 vCPUs (AMD EPYC).", "Together these used 29 vCPU-minutes."]}}